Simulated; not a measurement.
{"formula": "C10H13ClN4O", "space_group": "Cc", "property": "effective masses", "method": {"name": "r²SCAN+rVV10 without spin–orbit coupling or phonons, as the bare bands' conductivity masses, averaged over each edge's carriers at 300 K", "program": "The DFT code and BoltzTraP2 26.3.1"}, "notes": ["A carrier's mass is the harmonic mean over directions.", "The distance to the next band is the least at one k-point, among the states within 0.1 eV of the edge.", "A density-of-states mass gives the effective density of states at 300 K, and can lie under the conductivity mass where a band isn't parabolic.", "Values are capped at 50 mₑ. A heavier mass is only rough, and the interpolation's noise can make it far too light.", "Coordinates of k are in the reciprocal axes of the conventional cell.", "The remaining notes are on the crystal's structure and ground state.", "In a crystal of molecules, the gap in r²SCAN+rVV10 was typically 35 to 45% narrower than by G₀W₀ in our tests."], "structure": {"cell": {"a": 14.187, "b": 11.017, "c": 7.368, "beta": 115.93}, "sites": [["C", "4a", 0, 0.0616, 0], ["C", "4a", 0.0266, 0.3266, 0.4078], ["C", "4a", 0.034, 0.3003, 0.6165], ["C", "4a", 0.2538, 0.2104, 0.3109], ["C", "4a", 0.3268, 0.3044, 0.4165], ["C", "4a", 0.3272, 0.4128, 0.3153], ["C", "4a", 0.3339, 0.1649, 0.7615], ["C", "4a", 0.3402, 0.1877, 0.9705], ["C", "4a", 0.4218, 0.2883, 0.6009], ["C", "4a", 0.4421, 0.1399, 0.1362], ["H", "4a", 0.0313, 0.4251, 0.3913], ["H", "4a", 0.0328, 0.2021, 0.6385], ["H", "4a", 0.0809, 0.0587, 0.4148], ["H", "4a", 0.0894, 0.2843, 0.3835], ["H", "4a", 0.1091, 0.3347, 0.7296], ["H", "4a", 0.157, 0.0291, 0.1349], ["H", "4a", 0.1871, 0.24, 0.1705], ["H", "4a", 0.2649, 0.2097, 0.6488], ["H", "4a", 0.2723, 0.1431, 0.9747], ["H", "4a", 0.327, 0.0676, 0.729], ["H", "4a", 0.3336, 0.2855, 0.99], ["H", "4a", 0.4452, 0.0413, 0.1179], ["H", "4a", 0.4456, 0.1561, 0.2855], ["O", "4a", 0.2627, 0.1016, 0.3572], ["N", "4a", 0.0086, 0.1496, 0.1308], ["N", "4a", 0.0871, 0.0061, 0.0174], ["N", "4a", 0.4079, 0.481, 0.3516], ["N", "4a", 0.4264, 0.2121, 0.7461], ["Cl", "4a", 0.2104, 0.4631, 0.1181]], "relaxed_in": "r²SCAN+rVV10", "starting_structure": "a measured one from the Crystallography Open Database"}, "values": {"electron_mass_mₑ": 11, "electron_masses_by_direction_mₑ": {"at 7° from the normal to the bc plane": 7.9, "along b": 13, "at 7° from c": 16}, "electron_density_of_states_mass_mₑ": 9.9, "effective_density_of_conduction_states_at_300_K_per_cm3": 7.8e+20, "conduction_bottom_at": "near k = (0.85, 0, −0.55)", "distance_to_the_next_conduction_band_eV": 0.0, "hole_mass_mₑ": 7.9, "hole_masses_by_direction_mₑ": {"along b": 3.8, "at 6° from c": 9.6, "at 6° from the normal to the bc plane": "over 50"}, "hole_density_of_states_mass_mₑ": 9.7, "effective_density_of_valence_states_at_300_K_per_cm3": 7.6e+20, "valence_top_at": "zone-boundary point k = (0.5, 0.5, 0)", "distance_to_the_next_valence_band_eV": 0.0}, "ground_state": {"method": "r²SCAN+rVV10", "program": "dft", "energy_above_hull_meV_per_atom": 216, "magnetic_order": "none"}, "notes_on_the_results": {"notes": ["Holes, whose edge lies at the zone-boundary point k = (0.5, 0.5, 0): 3.82 mₑ along b, 9.63 at 6° from c and 66 at 6° from the normal to the bc plane, with a harmonic mean of 7.88. Their density-of-states mass, with all bands and valleys, is 9.70 mₑ. At the edge's own wavevector, the next band lies 0.19 eV lower. Among the states within 0.1 eV of the edge, that vertical distance falls to zero."], "on_the_method": {"known_error": "We have no test on crystals of molecules or on bands as narrow as its electrons' and holes', whose masses depend strongly on the functional, and whose real carriers often hop as small polarons."}}, "run_times": {"this_property": ["r²SCAN+rVV10 single point with band energies, 6 runs (58 atoms, 24 k-points): from 10 s (bands at 1 k-point) to 83 s (bands at 264 k-points) on 16 vCPUs (AMD EPYC), summing to 4.8 min.", "BoltzTraP2, band interpolation and Boltzmann transport (58 atoms, 6 bands, 333 irreducible k-points): 3 s on 4 vCPUs (Intel Xeon).", "Together these used 76 vCPU-minutes."]}}